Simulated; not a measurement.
{"formula": "Na3La2TiS6", "space_group": "C2/m", "property": "relaxed structure and formation energy", "method": {"name": "r²SCAN", "program": "dft", "known_error": "On compounds other than oxides and halides in our tests, it missed measured formation enthalpies by 0.06 eV per atom and volumes by 1.6% on average. Its competing phases and elements may have used any of our builds. Put on one zero, their energies agreed within 0.13 meV per atom in nine of ten, but about one magnetic run in fifty ended in another state."}, "notes": ["A learned potential took the relaxation's first steps, and DFT finished it. No distortion of lower symmetry was looked for, except any that an order of spins or orbitals brings, so the crystal may be unstable against one.", "The hull is built from a list of measured and predicted phases of these elements, in the same method. Most of those were relaxed by a learned potential and then loosely by DFT, which in a few left the potential's cell as it was.", "In our tests the cohesive energies of 22 transition metals missed by 0.4 eV per atom on average, and a compound carries its elements' errors in proportion.", "A label such as Na1 counts that element's sites, in the structure's order.", "Our list of phases has no other structure of this formula, so none was compared.", "Its gap is called direct or indirect in the zone of the magnetic cell, which is twice as large as the crystal's primitive cell and folds its bands.", "r²SCAN can choose the wrong magnetic order, or give one to a crystal that really has none."], "caution": "Some of these results are doubtful; see the notes after them.", "values": {"formation_energy_eV_per_atom": -1.897, "energy_above_hull_meV_per_atom": 56, "cohesive_energy_eV_per_atom": 4.69, "band_gap_eV": 0.72, "gap_is_direct": false, "least_direct_gap_eV": 0.74, "density_g_per_cm3": 3.48, "volume_Å3_per_atom": 23.37, "magnetic_order": "antiferromagnetic", "kind_of_order_is_decided_in_this_method": true, "net_moment_μB_per_formula_unit": 0.0, "dimensions_of_bonding": 3, "is_polar": false, "nearest_neighbours_Å": {"Ti–S": 2.52, "Na–S": 2.85, "La–S": 2.86}, "neighbours": {"Na1": "6 S (4 at 2.85 and 2 at 3.20 Å) [NaS₆ octahedron, uneven bonds, angles 80 to 100°]", "Na2": "6 S (2 at 2.87, 2 at 2.88 and 2 at 3.10 Å) [NaS₆ octahedron, angles 79 to 97°]", "La": "6 S (2 at 2.86, 2 at 2.87 and 2 at 2.89 Å) [LaS₆ octahedron, angles 78 to 96°]", "Ti": "6 S (2 at 2.52 and 4 at 2.63 Å) [TiS₆ octahedron]", "S1": "1 Ti at 2.52 Å, 3 Na (2 at 2.88 and 1 at 3.20 Å) and 2 La at 2.89 Å", "S2": "1 Ti at 2.63 Å, 3 Na (1 at 2.85, 1 at 2.87 and 1 at 3.10 Å) and 2 La at 2.86 and 2.87 Å"}, "shortest_distances_of_other_pairs_Å": {"Na–Na": 3.98, "La–Ti": 3.99}, "lowest_mixture_of_other_formulas": [{"formula": "NaLaS2", "space_group": "R-3m", "share_of_atoms": 0.667, "formation_energy_eV_per_atom": -2.131, "structure_is_from": "the Materials Project"}, {"formula": "NaTiS2", "space_group": "R-3m", "share_of_atoms": 0.333, "formation_energy_eV_per_atom": -1.597, "structure_is_from": "the Materials Project"}], "energy_above_that_mixture_meV_per_atom": 56}, "structure": {"cell": {"a": 7.02, "b": 12.072, "c": 7.009, "beta": 109.18}, "sites": [["Na", "2a", 0, 0, 0], ["Na", "4g", 0, 0.3351, 0], ["La", "4h", 0, 0.1695, 0.5], ["Ti", "2d", 0, 0.5, 0.5], ["S", "4i", 0.2771, 0, 0.7177], ["S", "8j", 0.2321, 0.3478, 0.7321]], "relaxed_in": "r²SCAN", "before_relaxation": {"source": "a calculated one from the Alexandria database", "space_group": "C2/m", "cell": {"a": 7.006, "b": 12.067, "c": 7.067, "beta": 109.16}, "sites": [["Na", "2a", 0, 0, 0], ["Na", "4g", 0, 0.3357, 0], ["La", "4h", 0, 0.1689, 0.5], ["Ti", "2d", 0, 0.5, 0.5], ["S", "4i", 0.2754, 0, 0.7171], ["S", "8j", 0.2296, 0.3488, 0.7287]]}}, "notes_on_the_results": {"notes": ["Through its 6 S, each Na shares edges with 6 Na, 4 La and 2 Ti, and corners with 4 La and 2 Ti. Through its 6 S, La shares edges with 6 Na, 3 La and 3 Ti, and corners with 6 Na. Through its 6 S, Ti shares edges with 6 Na and 6 La, and corners with 6 Na.", "The formation energy is relative to bcc Na, double hcp La, ω-Ti (lower in r²SCAN than its usual form) and orthorhombic S₈.", "Without a U, the gap in r²SCAN of a compound with moments on an open d shell can be several times too narrow."]}, "run_times": {"relaxation_and_ground_state": ["The learned potential PET-MAD, first guess at the structure, which DFT may not use (12 atoms): 12 s on 4 vCPUs (Intel Xeon).", "r²SCAN single point, 5 runs (12 atoms): from 6 s (36 k-points, light settings) to 25 s (36 k-points, spin-polarised) on 4 vCPUs (Intel Xeon), summing to 90 s.", "r²SCAN single point, 9 runs (spin-polarised): from 10 s (24 atoms, 20 k-points, light settings) to 30 s (24 atoms, 80 k-points) on 16 vCPUs (Intel Xeon), summing to 2.7 min.", "r²SCAN relaxation (12 atoms, 80 k-points, spin-polarised, 5 steps): 24 s on 16 vCPUs (Intel Xeon).", "r²SCAN single point with band energies, 3 runs (24 atoms, 80 k-points, spin-polarised): from 43 s (bands at 15 k-points) to 80 s (bands at 52 k-points) on 16 vCPUs (Intel Xeon), summing to 3.2 min.", "Together these used 1.8 vCPU-hours."]}}